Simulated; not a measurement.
{"formula": "EuSe", "space_group": "Fm-3m", "property": "the elastic constants, and the bulk, shear and Young's moduli", "method": {"name": "small strains, starting from the crystal as relaxed in revPBE+D3", "program": "our DFT code", "run_in": "revPBE+D3", "as_run": ["Our DFT code strained the relaxed crystal, in revPBE+D3."], "in_general": "The cell is strained slightly along each independent direction, its atoms are relaxed, and the elastic constants are read from the stresses, in the ground state's own method and magnetic order. The moduli are Hill's means for a dense polycrystal at 0 K. They say how a perfect crystal gives at first, and nothing of when it yields or breaks. Our DFT code, VASP or ABINIT gives the forces and stresses, and our own scripts fit the constants to them. Outside our DFT code they also relax the atoms, and they correct VASP's stress for its cutoff.", "caveats": ["The ground state's runs didn't search the filling of the open d or f shell, so a state of lower energy, perhaps with a gap, may have been missed."]}, "notes": ["Our DFT code strained the relaxed crystal, in revPBE+D3."], "caution": "Some of these results are doubtful; see the notes after them.", "structure": {"cell": {"a": 5.994}, "sites": [["Eu", "4a", 0, 0, 0], ["Se", "4b", 0.5, 0.5, 0.5]], "relaxed_in": "revPBE+D3", "starting_structure": "a measured one from the Crystallography Open Database"}, "values": {"bulk_modulus_in_GPa": 48, "shear_modulus_in_GPa": 35, "Young's_modulus_in_GPa": 85}, "notes_on_the_results": {"notes": ["Elastic constants in GPa (atoms relaxed under strains of about 2%): C₁₁ = 140, C₁₂ = 1.9, C₄₄ = 21.7.", "A polycrystal, by Hill's mean: bulk modulus 47.9 GPa, shear modulus 35.3 GPa, Young's modulus 84.9 GPa, Poisson's ratio 0.20. The crystal is so anisotropic that the mean is only a rough guide, since Reuss's and Voigt's bounds put the shear modulus between 29.9 and 40.6 GPa."]}, "run_times": {"this_calculation": ["Our DFT code, revPBE+D3 relaxation in a fixed cell for the elastic constants, 2 runs (2 atoms, 19×19×19 k-mesh, spin-polarised, 1 step): 11 to 16 s each on 16 vCPUs.", "Our DFT code, revPBE+D3 relaxation in a fixed cell for the elastic constants (2 atoms, 19×19×19 k-mesh, spin-polarised, 1 step): 18 s on 4 vCPUs (Intel Xeon).", "Together these used 8.4 vCPU-minutes."]}}